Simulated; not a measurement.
{"formula": "Rb2LiHg3F12", "space_group": "R-3", "property": "magnetic ground state among collinear orders", "method": {"name": "r²SCAN", "program": "dft", "known_error": "On insulators without a U in our tests, it told rightly whether a magnet has a net moment or is an antiferromagnet in 124 of 135, missed measured ordered moments by 0.4 μB on average, and gave an order to 9 of 22 that really have none. Its competing phases and elements may have used any of our builds. Put on one zero, their energies agreed within 0.13 meV per atom in nine of ten, but about one magnetic run in fifty ended in another state."}, "notes": ["The moments are spins alone, and a site's is that within a sphere whose radius is about 0.4 of its atom's shortest bond.", "A label such as F1 counts that element's sites, in the structure's order.", "The values with spin–orbit coupling rest on a further run, with no atom moved and the spins started along c. All the others leave it out."], "caution": "Some of these results are doubtful; see the notes after them.", "structure": {"cell": {"a": 7.67, "c": 16.686}, "sites": [["Rb", "6c", 0, 0, 0.3726], ["Li", "3a", 0, 0, 0], ["Hg", "9d", 0.5, 0, 0.5], ["F", "18f", 0.0369, 0.2242, 0.0749], ["F", "18f", 0.075, 0.4903, 0.9045]], "relaxed_in": "r²SCAN", "starting_structure": "a calculated one from the Alexandria database"}, "values": {"magnetic_order": "ferromagnetic", "kind_of_order_is_decided_in_this_method": false, "net_moment_μB_per_formula_unit": 3.0, "magnetisation_T": 0.12, "site_moments_μB": {"Hg": 0.33, "F1": 0.18, "F2": 0.16}, "with_spin_orbit": {"sizes_of_spin_moments_μB": {"Hg": 0.32, "F": 0.16}, "net_spin_moment_μB_per_formula_unit": 2.92}, "without_it_on_the_same_k_points": {"sizes_of_spin_moments_μB": {"Hg": 0.33, "F": 0.17}, "net_spin_moment_μB_per_formula_unit": 3.0}, "list_of_orders": [{"order": "parallel spins", "energy_meV_per_magnetic_atom": 0}, {"order": "spins opposed in none of the Hg–Hg pairs at 3.84 Å and all at 5.99 Å", "energy_meV_per_magnetic_atom": 0.3}, {"order": "spins opposed in 1/3 of the Hg–Hg pairs at 3.84 Å and 1/3 at 5.99 Å", "energy_meV_per_magnetic_atom": 0.6}, {"order": "spins opposed in 1/3 of the Hg–Hg pairs at 3.84 Å and 2/3 at 5.99 Å", "energy_meV_per_magnetic_atom": 0.7}]}, "ground_state": {"method": "r²SCAN", "program": "dft", "energy_above_hull_meV_per_atom": 0}, "notes_on_the_results": {"notes": ["By their coarse meshes of k-points, the list's energies can be several meV off.", "The crystal's relaxation began in space group R-3m with 18 atoms in the primitive cell, and didn't keep that symmetry.", "The magnetic order is undecided, since the lowest states are too close to rank with confidence. One of them has opposed spins and no net moment, and the values are for another.", "This is the lowest state found from 20 collinear starts. The list's distances and energies, per Hg, are from rougher runs with fewer k-points, on one structure close to the final one. In the rougher runs, an opposed order at +0.3 meV per Hg has a gap in r²SCAN that is 0.10 eV wider than parallel spins'. The list leaves out further states.", "At its size, the gap in r²SCAN is typically 20 to 40% too narrow, by our tests, and can be under half the real one."]}}